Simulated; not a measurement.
{"formula": "ScGeTe3", "space_group": "P2_1/m", "property": "one free layer's structure and bands, and the energy to peel it off the crystal", "method": {"name": "r²SCAN+rVV10", "program": "dft", "known_error": "In our tests its exfoliation energies lay within the wide scatter of measurements for three crystals and 35% under the one measurement for a fourth, and of gapless layers only graphene has been compared, whose work function it put 0.3 eV too low."}, "notes": ["The layer's values leave out spin–orbit coupling.", "The shortest contact between the crystal's layers is Te–Te.", "The layer was relaxed with about 14 Å of vacuum between its images, keeping its symmetry, and wasn't tested for distortions or unstable vibrations. Its cell is converged to about 0.3% by its stress, with any steps made between relaxations in fixed cells.", "The space group and the ground state are the bulk crystal's, as are the sizes of the errors in the later notes, though their warnings about the method hold for the layer too."], "caution": "Some of these results are doubtful; see the notes after them.", "values": {"exfoliation_energy_meV_per_Å2": 19.0, "exfoliation_energy_meV_per_atom": 55, "exfoliation_energy_from_a_better_stacking_meV_per_Å2": 21.0, "layer_band_gap_eV": 0.0, "layer_states_at_fermi_level_per_eV_per_atom": 0.34, "layer_work_function_eV": 5.43, "layer_magnetic_order": "none", "layer_thickness_between_outermost_nuclei_Å": 7.01, "layer_strain_when_freed_percent": {"least": -0.7, "greatest": -0.3}, "layer_spacing_in_the_crystal_Å": 10.26, "shortest_contact_between_layers_Å": 3.9}, "structure": {"free_layer": {"layer_group_in_its_standard_setting": "p2_1/m11", "cell": {"a": 3.941, "b": 7.262, "gamma": 90.0}, "columns": ["element", "x", "y", "height_Å"], "atoms": [["Sc", 0.75, 0.0848, -1.71], ["Sc", 0.25, 0.9152, 1.71], ["Ge", 0.25, 0.6038, -2.263], ["Ge", 0.75, 0.3962, 2.263], ["Te", 0.75, 0.411, -3.505], ["Te", 0.25, 0.9323, -3.498], ["Te", 0.75, 0.7506, -0.11], ["Te", 0.25, 0.2494, 0.11], ["Te", 0.75, 0.0677, 3.498], ["Te", 0.25, 0.589, 3.505]], "relaxed_in": "r²SCAN+rVV10"}, "bulk_crystal": {"cell": {"a": 7.314, "b": 3.952, "c": 10.271, "beta": 92.07}, "sites": [["Sc", "2e", 0.0723, 0.25, 0.3333], ["Ge", "2e", 0.4134, 0.25, 0.7159], ["Te", "2e", 0.0941, 0.25, 0.8391], ["Te", "2e", 0.392, 0.25, 0.1613], ["Te", "2e", 0.7524, 0.25, 0.4933]], "relaxed_in": "r²SCAN+rVV10", "starting_structure": "a calculated one from the Alexandria database"}}, "ground_state": {"method": "r²SCAN+rVV10", "program": "dft", "energy_above_hull_meV_per_atom": 72, "magnetic_order": "none"}, "notes_on_the_results": {"notes": ["By an estimate from runs of rigid layers, the crystal would gain 2.0 meV/Å² by sliding its layers to another stacking."]}, "run_times": {"this_property": ["r²SCAN+rVV10 single point, 13 runs (10 atoms): from 13 s (112 k-points, cell with vacuum) to 47 s (784 k-points) on 16 vCPUs (AMD EPYC), summing to 7.2 min.", "r²SCAN+rVV10 relaxation in a fixed cell, 4 runs (10 atoms, 112 k-points, cell with vacuum): from 21 s (5 steps) to 31 s (6 steps) on 16 vCPUs (AMD EPYC), summing to 1.7 min.", "r²SCAN+rVV10 single point with band energies (10 atoms, 112 k-points, bands at 129 k-points, cell with vacuum): 50 s on 16 vCPUs (AMD EPYC).", "Together these used 2.6 vCPU-hours."]}}